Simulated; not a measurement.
{"formula": "Rb2CuClF3", "space_group": "Aea2", "property": "refractive index and optical absorption", "method": {"name": "r²SCAN by independent particles, moved to HSE06's gap, without excitons, local fields, phonons or spin–orbit coupling", "program": "dft", "known_error": "We have no test on magnets, and in our tests on 54 other crystals with direct gaps over 1.2 eV, it missed the refractive index measured below the gap by 3% on average."}, "notes": ["The onsets share the error of HSE06's gap. In our tests on 44 magnetic insulators of 3d metals, HSE06 missed the measured gap, mostly an edge of absorption, by 0.7 eV on average, and was usually too wide.", "Coordinates of k are in the reciprocal axes of the conventional cell.", "The remaining notes are on the crystal's structure and ground state.", "r²SCAN can choose the wrong magnetic order, or give one to a crystal that really has none."], "caution": "Some of these results are doubtful; see the notes after them.", "values": {"refractive_index_at_long_wavelengths": 1.5, "electronic_permittivity": 2.26, "refractive_index_at_589_nm": 1.52, "refractive_index_at_589_nm_by_polarisation": {"along a": 1.51, "along b": 1.51, "along c": 1.54}, "birefringence_at_long_wavelengths": 0.027, "birefringence_at_589_nm": 0.027, "abbe_number": 52, "onset_of_direct_absorption_at_1_per_μm_eV": 5.08, "onset_above_band_gap_eV": 0.48, "onset_of_direct_absorption_at_10_per_μm_eV": 5.08, "direct_absorption_at_589_nm_per_μm": 0, "efficiency_of_an_ideal_solar_cell_0.5_μm_thick_by_direct_absorption_percent": 0.0}, "structure": {"cell": {"a": 6.285, "b": 6.285, "c": 14.673}, "sites": [["Rb", "4a", 0, 0, 0], ["Rb", "4a", 0, 0, 0.2517], ["Cu", "4a", 0, 0, 0.6217], ["Cl", "4a", 0, 0, 0.7809], ["F", "4a", 0, 0, 0.4925], ["F", "8b", 0.2138, 0.2138, 0.6229]], "relaxed_in": "r²SCAN", "starting_structure": "a calculated one, made by putting other elements into a structure from the Materials Project or the Crystallography Open Database and relaxing it with the learned potential PET-OMat"}, "ground_state": {"method": "r²SCAN", "program": "dft", "energy_above_hull_meV_per_atom": 36, "magnetic_order": "ferromagnetic", "kind_of_order_is_decided_in_this_method": false}, "notes_on_the_results": {"notes": ["Every transition is moved up by 3.03 eV, which makes the least direct gap 5.08 eV, as in HSE06. The band gap in HSE06 is 4.60 eV, and without a phonon or the flip of a spin nothing is absorbed between the two.", "The transition across r²SCAN's least direct gap, at a point near k = (0, 0.33, 1), is weak: its Kane energy 2|p|²/m is 0.12 eV, as a mean over polarisations (0.37 along a, 0.00 along b and 0.00 along c). No transition at that point up to 3.0 eV higher has a mean Kane energy of 1 eV. But absorption is strong just above that gap, so the transition across the least direct gap doesn't describe the edge.", "Some polarisation reaches 1 per μm at 5.08 eV, and at 5.55 eV all of them do, a spread of 0.47 eV. By axis, it is first reached at 5.08 eV along a, 5.08 eV along b and 5.55 eV along c.", "Up to 12 eV, the mean ε₂, smoothed by 0.1 eV, has 5 peaks, of which the lowest in energy and the most prominent are 1.5 at 5.2 eV, 1.3 at 7.0 eV, 0.42 at 7.6 eV and 1.0 at 8.8 eV.", "The shift exceeds the gap that it corrects, so the strength of the absorption near the edge is uncertain. Where that absorption is strong, the index is uncertain too, even at long wavelengths. In a magnet one shift for all transitions is crude, and those within an ion's own shell, which colour many such crystals, are missing.", "The remaining notes are on the crystal's structure and ground state.", "The magnetic order is undecided, since the lowest states are too close to rank with confidence.", "Without a U, the gap in r²SCAN of a compound with moments on an open d shell can be several times too narrow."]}, "run_times": {"this_property": ["HSE06 single point with band energies (14 atoms, 36 k-points, bands at 7 k-points, spin-polarised): 72 s on 16 vCPUs (Intel Xeon).", "r²SCAN single point with independent-particle optics (14 atoms, 144 k-points, 36-point k-mesh for the optics, 122 bands, k·p interpolation between the k-points, spin-polarised): 20 s on 16 vCPUs (AMD EPYC).", "r²SCAN single point with independent-particle optics (14 atoms, 144 k-points, 1 k-point for the optics, 23 empty bands, spin-polarised): 66 s on 16 vCPUs (Intel Xeon).", "Together these used 42 vCPU-minutes."]}}